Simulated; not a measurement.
{"formula": "Na3PuV2Se6", "space_group": "C2/m", "property": "refractive index and optical absorption", "method": {"name": "r²SCAN by independent particles, moved to HSE06's gap, without excitons, local fields, phonons or spin–orbit coupling", "program": "dft", "known_error": "We have no test on magnets, and in our tests on 54 other crystals with direct gaps over 1.2 eV, it missed the refractive index measured below the gap by 3% on average."}, "notes": ["Spin–orbit coupling, which is left out, splits a partly filled f shell, and may change the gap and this spectrum markedly.", "HSE06 can open a false gap in a magnetic chalcogenide, pnictide or intermetallic compound of V, Cr, Fe, Co or Ni that is really a metal, or make a real gap far too wide: in one of our tests three times the measured one.", "The onsets share the error of HSE06's gap. We have no test on such magnets, and in our tests on four magnetic dioxides of actinides HSE06 missed the measured gap by 0.3 eV on average.", "Coordinates of k are in the reciprocal axes of the conventional cell.", "The remaining notes are on the crystal's structure and ground state.", "A partly filled 5f shell has several states in r²SCAN, and a calculation can end in one that is up to 0.1 eV per atom above the lowest, with another gap and another ranking of the magnetic orders.", "r²SCAN puts the filled 5f levels of plutonium too high and the empty ones too low, so the real gap may be much wider than r²SCAN's.", "The ground state's two gaps alone don't show whether spin–orbit coupling has inverted the bands.", "r²SCAN can choose the wrong magnetic order, or give one to a crystal that really has none."], "caution": "Some of these results are doubtful; see the notes after them.", "values": {"refractive_index_at_long_wavelengths": 3.37, "electronic_permittivity": 11.7, "refractive_index_at_589_nm": 1.23, "refractive_index_at_589_nm_by_polarisation": {"along a": 0.57, "along b": 0.72, "perpendicular to the ab plane": 2.4}, "birefringence_at_long_wavelengths": 1.28, "birefringence_at_589_nm": 1.837, "abbe_number": null, "onset_of_direct_absorption_at_1_per_μm_eV": 1.1, "onset_above_band_gap_eV": 0.08, "onset_of_direct_absorption_at_10_per_μm_eV": 1.16, "direct_absorption_at_589_nm_per_μm": 36, "efficiency_of_an_ideal_solar_cell_0.5_μm_thick_by_direct_absorption_percent": 29.7}, "structure": {"cell": {"a": 6.704, "b": 11.687, "c": 7.278, "beta": 108.22}, "sites": [["Na", "2a", 0, 0, 0], ["Na", "4g", 0, 0.3391, 0], ["Pu", "2d", 0, 0.5, 0.5], ["V", "4h", 0, 0.1663, 0.5], ["Se", "4i", 0.2161, 0, 0.7169], ["Se", "8j", 0.2496, 0.179, 0.2847]], "relaxed_in": "r²SCAN", "starting_structure": "a calculated one from the Alexandria database"}, "ground_state": {"method": "r²SCAN", "program": "dft", "energy_above_hull_meV_per_atom": 6, "magnetic_order": "ferromagnetic"}, "notes_on_the_results": {"notes": ["Every transition is moved up by 0.94 eV, which makes the least direct gap 1.10 eV, as in HSE06. The band gap in HSE06 is 1.02 eV, and without phonons nothing is absorbed between the two.", "The transition across r²SCAN's least direct gap, at a point near k = (0.04, 0.29, 0.43), is weak: its Kane energy 2|p|²/m is 0.02 eV, as a mean over polarisations. No transition at that point up to 3.0 eV higher has a mean Kane energy of 1 eV. But absorption is strong just above that gap, so the transition across the least direct gap doesn't describe the edge.", "The polarisations' onsets lie close together: their spread, from where one reaches 1 per μm to where all do, is 0.04 eV.", "Up to 8 eV, the mean ε₂, smoothed by 0.1 eV, has peaks of 21 at 1.5 eV and 7.5 at 5.1 eV.", "Light of 589 nm lies above the direct gap, so the index there is the real part of a complex one, which we haven't tested and which can change fast with the wavelength. The mean index rises by 0.0529 from 656 to 486 nm, for an Abbe number of 4.2, which doesn't count, since the crystal absorbs at or near those wavelengths.", "The mean indices, the absorption, its onsets and the efficiency are from n and k averaged over the three principal polarisations, whose permittivities are the eigenvalues of the complex tensor. The electronic permittivity is the mean of those eigenvalues in the static limit, and so needn't be the mean index squared. At 589 nm the three polarisations have indices of 0.57, 0.72 and 2.40, and coefficients 4πk/λ of 54, 52 and 3.2 per μm. Where the polarisations differ much, a real film or powder can be far from their mean, depending on its grains' size and orientation. For the first polarisation, ε₁ is negative, and a flat face would reflect 74% of the light, so the coefficient says how fast light dies away inside the crystal, and not how much of a beam is absorbed. For the second polarisation, ε₁ is negative, and a flat face would reflect 68% of the light, so the coefficient says how fast light dies away inside the crystal, and not how much of a beam is absorbed. Strong transitions at lower photon energies push at least one polarisation's ε₁ near or below zero there. Local fields and those transitions' lifetimes would move and weaken that resonance, so the values at this wavelength are only rough.", "Sunlight (AM1.5G) offers 47.1 mA/cm² above the band gap of 1.02 eV, of which a film 500 nm thick on a mirror, with no reflection at its front, absorbs 44.2 by direct transitions. With only the radiative loss of a perfect absorber with that gap, a film's efficiency would be 29.7%. That is as uncertain as the absorption near the edge.", "The shift exceeds the gap that it corrects, so the strength of the absorption near the edge is uncertain. Where that absorption is strong, the index is uncertain too, even at long wavelengths. In a magnet one shift for all transitions is crude, and those within an ion's own shell, which colour many such crystals, are missing. With Pu, spin–orbit coupling could lower the edge by anything from almost nothing to about 1.2 eV, and no value from this spectrum is corrected for that. If p, d or f levels of Pu form a band edge, spin–orbit coupling mixes them, which can brighten a weak or forbidden transition, though not one that parity forbids. r²SCAN misplaces the f levels of Pu, so the transitions from or to them are unreliable.", "The remaining notes are on the crystal's structure and ground state.", "The ground state's moments on plutonium are the spins alone, without the orbital moments that spin–orbit coupling brings. The real moments on plutonium, and their order, may be quite different, or they may vanish."]}, "run_times": {"this_property": ["HSE06 single point with band energies, 2 runs (12 atoms, 3×3×3 k-mesh, bands at 9 k-points, spin-polarised): 7.2 to 7.9 min each on 16 vCPUs (Intel Xeon).", "PBEsol+U single point, 4 runs (12 atoms, 12 k-points, spin-polarised): 19 s to 3.1 min each on 4 vCPUs (Intel Xeon), summing to 4.6 min.", "PBEsol+U search for the lowest filling of the orbitals (12 atoms, 12 k-points, spin-polarised, light settings): 3.0 min on 4 vCPUs (Intel Xeon).", "r²SCAN single point with independent-particle optics, 2 runs (12 atoms, 160 k-points, spin-polarised): 6.2 min (1 k-point for the optics, 38 empty bands) and 17 min (73 empty bands, k·p interpolation between the k-points) on 16 vCPUs (Intel Xeon).", "Together these used 11 vCPU-hours."]}}